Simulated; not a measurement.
{"material": "amorphous Sr₀.₉Nb₀.₁O₁.₁₅ on GaP", "family": "amorphous insulators on silicon, germanium and other cubic channels", "design": {"channel": "GaP", "host": "Sr", "guest": "Nb", "share": 0.1, "nitrogen": 0}, "what": "one cell of amorphous Sr₀.₉Nb₀.₁O₁.₁₅", "formula": "Nb4Sr40O50", "method": "Quenched from the melt with the learned potential PET-MAD, which also gave the vibrations, and relaxed with its cell in r²SCAN (our DFT code). The gap with vibrations is from one snapshot, so its difference from the gap at rest is noisy. A gap is at Γ. It passes over one filled level for every 20 anions, and up to as many empty ones that are spread over fewer than ten atoms. Our DFT code is version 0.2.0, and VASP is version 6.6.1, in our patched build r10. PET-MAD gives forces in two ways, as the gradient of its energy and by a quicker direct prediction, which needn't agree with it. This cell was quenched with the gradient, and the glasses in the method's own check against measurements with the direct forces. The optical permittivity is from r²SCAN in VASP.", "check_against_measurements": {"summary": "This method failed its check, against internal photoemission from one group on 12 channels and photoemission from seven groups on silicon. Between channels, a change in the insulator's conduction edge over the channel's valence edge was 0.68 eV off (root mean square), where 0.5 was allowed and predicting no change gives 0.70. A change of insulator was 0.69 eV off for electrons, against 0.64, and 0.87 for holes, against 0.92. Without silica, both were about twice as far off as predicting no change. Against internal photoemission, the conduction edges of insulators other than silica lay 0.5 eV too low on silicon, on average, and 0.5 eV too high on germanium. Barriers for holes were 0.7 eV too high on average, and Al₂O₃'s and HfO₂'s on silicon 0.9 to 2.3 eV too high. Nine of the alloy channels weren't compared, SiGe among them. The channel's gap, which the barrier for electrons subtracts, is unchecked, as are the density, the permittivity and the bonds.", "properties": {}}, "caveats": ["By our own rule, a cell is partly crystallised if its cations' strongest Bragg peak is over half a perfect crystal's. Glassy ones have 0.15 to 0.4 of it, and some lie between.", "The hybrid's gaps of these glasses can miss those of real films by about 2 eV either way. Silica's is 9.9 eV against a measured 8.9 (Afanas'ev and Stesmans, 2000)."], "quench_ps": 13.8, "partly_crystallised": false, "density_g_cm3": 4.051, "optical_permittivity_zz": 3.197, "gap_ev": {"r2scan": 2.472, "hse06": 3.397, "dielectric_dependent_pbe0": 4.638, "dielectric_dependent_pbe0_with_vibrations": 4.405}, "cations": {"Nb": {"anions_around": 5.0, "median_bond_angstrom": 1.922}, "Sr": {"anions_around": 5.0, "median_bond_angstrom": 2.483}}, "largest_force_left_ev_angstrom": 0.052, "structure_from_learned_potential": {"lattice_angstrom": [[12.447, 0.0, 0.0], [0.0, 12.447, 0.0], [0.0, 0.0, 12.447]], "sites_fractional": [["O", 0.4341, 0.207, 0.1664], ["Sr", 0.1767, 0.158, 0.3756], ["Sr", 0.4725, 0.7399, 0.8954], ["Sr", 0.2385, 0.6002, 0.6503], ["O", 0.2985, 0.1028, 0.7549], ["Sr", 0.7679, 0.8372, 0.8275], ["Sr", 0.0265, 0.8966, 0.8635], ["Sr", 0.8239, 0.7663, 0.3129], ["O", 0.7042, 0.6295, 0.2636], ["Sr", 0.3806, 0.032, 0.2686], ["O", 0.2137, 0.1675, 0.5598], ["O", 0.5055, 0.4058, 0.3207], ["Sr", 0.808, 0.289, 0.4597], ["Sr", 0.1433, 0.378, 0.9315], ["Sr", 0.0838, 0.985, 0.1899], ["O", 0.9116, 0.0949, 0.0977], ["O", 0.6171, 0.6481, 0.592], ["O", 0.0112, 0.2745, 0.021], ["O", 0.2156, 0.7517, 0.5437], ["Sr", 0.4288, 0.2521, 0.8375], ["Sr", 0.5958, 0.5518, 0.4105], ["O", 0.7185, 0.9287, 0.1944], ["O", 0.5794, 0.8272, 0.4194], ["Sr", 0.5973, 0.0128, 0.0412], ["O", 0.8808, 0.2137, 0.6457], ["Sr", 0.0155, 0.7803, 0.6122], ["O", 0.9078, 0.7617, 0.9534], ["Sr", 0.5057, 0.9827, 0.787], ["O", 0.6511, 0.4036, 0.0739], ["O", 0.4486, 0.679, 0.0773], ["Nb", 0.2989, 0.2587, 0.1343], ["O", 0.6096, 0.8728, 0.916], ["O", 0.9058, 0.6901, 0.4674], ["O", 0.065, 0.099, 0.8914], ["O", 0.0798, 0.9438, 0.6893], ["Sr", 0.4775, 0.4921, 0.0528], ["Sr", 0.3279, 0.4692, 0.3502], ["O", 0.8552, 0.2392, 0.8637], ["O", 0.5888, 0.1492, 0.8752], ["O", 0.9765, 0.8211, 0.2172], ["O", 0.2122, 0.3126, 0.2637], ["Sr", 0.5305, 0.2844, 0.4769], ["Sr", 0.7889, 0.5564, 0.6127], ["O", 0.4671, 0.9325, 0.1437], ["O", 0.1354, 0.8909, 0.0229], ["Sr", 0.7502, 0.1058, 0.7585], ["Sr", 0.3201, 0.8272, 0.0905], ["Sr", 0.0109, 0.5331, 0.4229], ["O", 0.859, 0.0132, 0.8957], ["O", 0.3963, 0.5405, 0.5156], ["Sr", 0.6056, 0.286, 0.2169], ["Nb", 0.9204, 0.3439, 0.7103], ["Sr", 0.7924, 0.4796, 0.1827], ["O", 0.6752, 0.4125, 0.5234], ["Sr", 0.0887, 0.1289, 0.6961], ["O", 0.8499, 0.7196, 0.7043], ["Sr", 0.9769, 0.2646, 0.2107], ["Sr", 0.0528, 0.7206, 0.0719], ["O", 0.9642, 0.4523, 0.2662], ["O", 0.2849, 0.2385, 0.9809], ["Sr", 0.5752, 0.7868, 0.2163], ["O", 0.9977, 0.1152, 0.3324], ["Sr", 0.9592, 0.6099, 0.8437], ["Sr", 0.4323, 0.7464, 0.5358], ["Sr", 0.5714, 0.0055, 0.4959], ["Nb", 0.3485, 0.1126, 0.6035], ["Sr", 0.7224, 0.7959, 0.5629], ["Sr", 0.5048, 0.5244, 0.6796], ["O", 0.6684, 0.1542, 0.4211], ["O", 0.7929, 0.2813, 0.2607], ["O", 0.1715, 0.5897, 0.3221], ["Sr", 0.1501, 0.7726, 0.3654], ["Sr", 0.8554, 0.9052, 0.0714], ["O", 0.936, 0.421, 0.5798], ["O", 0.3987, 0.1195, 0.4498], ["Sr", 0.6843, 0.35, 0.9003], ["O", 0.303, 0.4128, 0.1017], ["O", 0.6703, 0.951, 0.6677], ["O", 0.0674, 0.5401, 0.9992], ["O", 0.5079, 0.4295, 0.8558], ["Nb", 0.942, 0.153, 0.9575], ["Sr", 0.2463, 0.0475, 0.9508], ["O", 0.4007, 0.9647, 0.6113], ["O", 0.8292, 0.4463, 0.7771], ["O", 0.2418, 0.9013, 0.2673], ["Sr", 0.1297, 0.4819, 0.1742], ["O", 0.3915, 0.6869, 0.7219], ["O", 0.1075, 0.6972, 0.7586], ["Sr", 0.2564, 0.8542, 0.7201], ["Sr", 0.8036, 0.0835, 0.289], ["O", 0.2267, 0.1225, 0.1643], ["O", 0.4566, 0.2106, 0.6444], ["O", 0.0591, 0.3369, 0.7613], ["O", 0.3581, 0.895, 0.8922]]}, "structure_after_r2scan": {"lattice_angstrom": [[12.412, 0.107, -0.157], [0.107, 12.304, 0.044], [-0.157, 0.044, 12.554]], "sites_fractional": [["O", 0.4367, 0.2029, 0.1732], ["Sr", 0.1815, 0.1546, 0.3772], ["Sr", 0.4766, 0.7371, 0.8989], ["Sr", 0.2459, 0.5965, 0.6521], ["O", 0.3008, 0.1051, 0.7549], ["Sr", 0.7677, 0.8392, 0.8239], ["Sr", 0.0286, 0.8951, 0.8627], ["Sr", 0.8253, 0.7669, 0.3087], ["O", 0.704, 0.6303, 0.2654], ["Sr", 0.3839, 0.0249, 0.2713], ["O", 0.2094, 0.1718, 0.5612], ["O", 0.5052, 0.4118, 0.3177], ["Sr", 0.8061, 0.289, 0.4626], ["Sr", 0.1462, 0.3764, 0.934], ["Sr", 0.0847, 0.9844, 0.1868], ["O", 0.9113, 0.094, 0.0942], ["O", 0.618, 0.6547, 0.5856], ["O", 0.0164, 0.2719, 0.0238], ["O", 0.216, 0.7491, 0.5439], ["Sr", 0.4272, 0.2554, 0.8369], ["Sr", 0.5942, 0.5566, 0.4091], ["O", 0.7174, 0.9299, 0.1938], ["O", 0.5715, 0.8359, 0.4155], ["Sr", 0.5918, 0.0159, 0.0415], ["O", 0.8783, 0.2136, 0.6475], ["Sr", 0.0182, 0.7791, 0.6123], ["O", 0.91, 0.7625, 0.9503], ["Sr", 0.5047, 0.9827, 0.7876], ["O", 0.6491, 0.3986, 0.0766], ["O", 0.4522, 0.6775, 0.0803], ["Nb", 0.3004, 0.255, 0.1369], ["O", 0.6132, 0.8728, 0.9189], ["O", 0.9047, 0.6914, 0.4668], ["O", 0.0671, 0.0979, 0.891], ["O", 0.0826, 0.9424, 0.6903], ["Sr", 0.4736, 0.4877, 0.056], ["Sr", 0.3257, 0.4694, 0.3499], ["O", 0.8562, 0.2431, 0.8637], ["O", 0.5882, 0.1502, 0.8756], ["O", 0.9746, 0.8222, 0.2132], ["O", 0.2164, 0.3096, 0.2652], ["Sr", 0.525, 0.2924, 0.4783], ["Sr", 0.7925, 0.5615, 0.6072], ["O", 0.4613, 0.9332, 0.1369], ["O", 0.1364, 0.8883, 0.0237], ["Sr", 0.7477, 0.1104, 0.7591], ["Sr", 0.3182, 0.8218, 0.0907], ["Sr", 0.0115, 0.532, 0.4228], ["O", 0.8616, 0.0149, 0.8927], ["O", 0.3985, 0.534, 0.5179], ["Sr", 0.6056, 0.2829, 0.2239], ["Nb", 0.9185, 0.3455, 0.7109], ["Sr", 0.7882, 0.4772, 0.1857], ["O", 0.6735, 0.4152, 0.5238], ["Sr", 0.088, 0.1295, 0.6969], ["O", 0.8515, 0.7246, 0.7005], ["Sr", 0.9751, 0.2596, 0.2106], ["Sr", 0.0529, 0.719, 0.0738], ["O", 0.9623, 0.4502, 0.2683], ["O", 0.2916, 0.2347, 0.9837], ["Sr", 0.5738, 0.7872, 0.2136], ["O", 0.001, 0.1078, 0.3305], ["Sr", 0.9622, 0.6086, 0.8418], ["Sr", 0.4324, 0.7502, 0.536], ["Sr", 0.5657, 0.0123, 0.4981], ["Nb", 0.3462, 0.1166, 0.6054], ["Sr", 0.7227, 0.803, 0.5581], ["Sr", 0.5149, 0.5255, 0.678], ["O", 0.6626, 0.1581, 0.4183], ["O", 0.7945, 0.2777, 0.2647], ["O", 0.1677, 0.5894, 0.3184], ["Sr", 0.1477, 0.773, 0.3659], ["Sr", 0.8496, 0.9066, 0.0665], ["O", 0.9353, 0.4204, 0.5797], ["O", 0.3916, 0.1226, 0.4519], ["Sr", 0.6833, 0.351, 0.9035], ["O", 0.2979, 0.4108, 0.101], ["O", 0.6676, 0.954, 0.6686], ["O", 0.0658, 0.539, 0.9999], ["O", 0.5066, 0.4331, 0.8566], ["Nb", 0.9445, 0.1529, 0.9565], ["Sr", 0.2496, 0.045, 0.9523], ["O", 0.3992, 0.9666, 0.6116], ["O", 0.8269, 0.4506, 0.7732], ["O", 0.2453, 0.8941, 0.2668], ["Sr", 0.1243, 0.4757, 0.1744], ["O", 0.3991, 0.6881, 0.7206], ["O", 0.1116, 0.691, 0.7569], ["Sr", 0.2591, 0.8534, 0.7189], ["Sr", 0.8044, 0.0798, 0.2929], ["O", 0.2282, 0.1193, 0.1634], ["O", 0.4554, 0.2146, 0.6444], ["O", 0.0583, 0.3395, 0.7635], ["O", 0.3592, 0.8923, 0.8901]]}, "run_times": ["r²SCAN and HSE06 on the channel's crystal in our DFT code (8 atoms): 15 s on 16 vCPUs (AMD EPYC).", "melt and quench of the insulator on the channel with PET-MAD, 10 runs (219 atoms): 458 to 4,685 s each on 16 vCPUs (AMD EPYC, Intel Xeon).", "r²SCAN relaxation of the stack in our DFT code, 10 runs (219 atoms): 253 to 476 s each on 16 vCPUs (AMD EPYC, Intel Xeon).", "melt, quench and vibrations of the glass with PET-MAD, on its energy's gradient, 6 runs (94 atoms): 1,931 to 3,470 s each on 4 vCPUs (AMD EPYC, Intel Xeon).", "r²SCAN relaxation of the glass in our DFT code, 6 runs (94 atoms): 88 to 594 s each on 16 vCPUs (AMD EPYC).", "levels of the glass in our DFT code, once with HSE06 and twice with dielectric-dependent PBE0, 6 runs (94 atoms): 203 to 778 s each on 16 vCPUs (AMD EPYC, Intel Xeon)."]}